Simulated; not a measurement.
{"formula": "Tl3La2HoSe6", "space_group": "C2/m", "property": "relaxed structure and formation energy", "method": {"name": "r²SCAN+rVV10", "program": "our DFT code"}, "notes": ["A learned potential took the relaxation's first steps, and DFT finished it. No distortion of lower symmetry was looked for, except any that an order of spins or orbitals brings, so the crystal may be unstable against one.", "The values with spin–orbit coupling rest on a further run, with no atom moved. All the others leave it out. In our tests on six compounds, our DFT code and VASP differed by 0.01 eV per atom on average in the coupling's effect on the formation energy.", "The hull is built from a list of measured and predicted phases of these elements, in the same method. Most of those were relaxed by a learned potential and then loosely by DFT, which in a few left the potential's cell as it was.", "A label such as Tl1 counts that element's sites, in the structure's order.", "The formation energy is relative to hcp Tl, double hcp La, hcp Ho (taken without spin, though weak 5d moments would lower that metal by about 20 meV per atom in r²SCAN with 4f frozen) and trigonal Se.", "Our list of phases has no other structure of this formula, so none was compared.", "Ho is calculated as trivalent, with its 4f electrons held in the core, so their moment and levels are left out. Its PAW file is pslibrary's, regenerated with an added f projector that was set by agreement with VASP.", "Holding 4f in the core leaves false steps in formation energy from one lanthanide to the next. The energy above the hull mostly cancels these steps. A frozen 4f shell overstates the lanthanides' contraction. In our r²SCAN tests against measured cells, insulators' volumes were typically 2% too large with Pr or Nd and 1 to 2% too small with Dy to Tm, against 0.5% too large with Y, La or Lu.", "The gap in r²SCAN+rVV10 is typically 20 to 30% too narrow, by our tests.", "Its values with spin–orbit coupling are our DFT code's without it, plus the changes that VASP finds in r²SCAN, since our DFT code can't add it with our PAW files that hold 4f electrons in the core."], "structure": {"cell": {"a": 7.443, "b": 12.878, "c": 8.025, "beta": 107.97}, "sites": [["Tl", "2a", 0, 0, 0], ["Tl", "4g", 0, 0.3313, 0], ["La", "4h", 0, 0.1665, 0.5], ["Ho", "2d", 0, 0.5, 0.5], ["Se", "4i", 0.2522, 0, 0.7141], ["Se", "8j", 0.2296, 0.3405, 0.71]], "relaxed_in": "r²SCAN+rVV10", "before_relaxation": {"source": "a calculated one from the Alexandria database", "space_group": "C2/m", "cell": {"a": 7.521, "b": 13.018, "c": 8.117, "beta": 107.97}, "sites": [["Tl", "2a", 0, 0, 0], ["Tl", "4g", 0, 0.3322, 0], ["La", "4h", 0, 0.1666, 0.5], ["Ho", "2d", 0, 0.5, 0.5], ["Se", "4i", 0.2497, 0, 0.7105], ["Se", "8j", 0.2295, 0.3398, 0.7075]]}}, "values": {"formation_energy_eV_per_atom": -1.626, "energy_above_hull_meV_per_atom": 6, "band_gap_eV": 1.62, "gap_is_direct": false, "least_direct_gap_eV": 1.97, "density_g_per_cm3": 6.94, "volume_Å3_per_atom": 30.49, "magnetic_order_without_4f_moments": "none", "formation_energy_with_spin_orbit_eV_per_atom": -1.593, "band_gap_with_spin_orbit_eV": 1.55, "least_direct_gap_with_spin_orbit_eV": 1.93, "dimensions_of_bonding": 3, "is_polar": false, "nearest_neighbours_Å": {"Ho–Se": 2.86, "La–Se": 3.0, "Tl–Se": 3.28}, "neighbours": {"Tl1": "6 Se (4 at 3.29 and 2 at 3.38 Å) [TlSe₆ octahedron, angles 77 to 103°]", "Tl2": "6 Se (2 at 3.28, 2 at 3.29 and 2 at 3.39 Å) [TlSe₆ octahedron, angles 78 to 100°]", "La": "6 Se (4 at 3.00 and 2 at 3.01 Å) [LaSe₆ octahedron, angles 83 to 94°]", "Ho": "6 Se (4 at 2.86 and 2 at 2.88 Å) [HoSe₆ octahedron]", "Se1": "1 Ho at 2.88 Å, 2 La at 3.01 Å and 3 Tl (2 at 3.28 and 1 at 3.38 Å)", "Se2": "1 Ho at 2.86 Å, 2 La at 3.00 Å and 3 Tl (2 at 3.29 and 1 at 3.39 Å)"}, "lowest_mixture_of_other_formulas": [{"formula": "TlLaSe2", "space_group": "R-3m", "share_of_atoms": 0.667, "formation_energy_eV_per_atom": -1.645, "structure_is_by_analogy": true}, {"formula": "TlHoSe2", "space_group": "R-3m", "share_of_atoms": 0.333, "formation_energy_eV_per_atom": -1.606, "structure_is_from": "the Materials Project"}], "energy_above_that_mixture_meV_per_atom": 6}, "notes_on_the_results": {"notes": ["Through its 6 Se, each Tl shares edges with 6 Tl, 4 La and 2 Ho, and corners with 4 La and 2 Ho. Through its 6 Se, La shares edges with 6 Tl, 3 La and 3 Ho, and corners with 6 Tl. Through its 6 Se, Ho shares edges with 6 Tl and 6 La, and corners with 6 Tl.", "No moments survive from a start with parallel spins.", "The band gap is indirect, from the zone-boundary point k = (0, 0, 0.5) to a point near k = (0.65, 0, −0.56). The least direct gap lies at the zone-boundary point k = (0, 0, 0.5). Here k is in the reciprocal axes of the conventional cell.", "In VASP's r²SCAN, the gap with spin–orbit coupling is 1.60 eV, against 1.67 eV without it."], "on_the_method": {"known_error": "On compounds with a large volume per atom in our tests, it missed measured formation enthalpies by 0.06 eV per atom and volumes by 1.7% on average. Its competing phases and elements may have used any of our builds. Put on one zero, their energies agreed within 0.13 meV per atom in nine of ten, but about one magnetic run in fifty ended in another state."}}, "run_times": {"relaxation_and_ground_state": ["The learned potential PET-OMat, first guess at the structure, which DFT may not use (12 atoms): 8 s on 4 vCPUs (AMD EPYC).", "Our DFT code, r²SCAN+rVV10 single point (12 atoms, 3×3×3 k-mesh, spin-polarised): 21 s on 4 vCPUs (Intel Xeon).", "Our DFT code, r²SCAN+rVV10 relaxation, 2 runs (12 atoms): 11 s (3×3×3 k-mesh, 6 steps) and 20 s (5×5×5 k-mesh, 2 steps) on 16 vCPUs (Intel Xeon).", "Our DFT code, r²SCAN+rVV10 single point with band energies, 2 runs (12 atoms, 3×3×3 k-mesh): 9 s (bands at 26 k-points) and 18 s (bands at 77 k-points) on 16 vCPUs (Intel Xeon)."]}}